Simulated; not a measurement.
{"formula": "Ge3SeS2", "space_group": "P2_1/m", "property": "band gap", "method": {"name": "HSE06, without phonons or spin–orbit coupling, but for the values that name the coupling", "program": "dft"}, "notes": ["HSE06's band edges were sought on its k-mesh, at points where the ground state's bands lie at or near their edges, and where its own levels pointed to a narrower gap. So a place that symmetry doesn't fix is usually taken from those bands, and is only rough.", "Coordinates of k are in the reciprocal axes of the conventional cell."], "values": {"band_gap_eV": 0.9, "gap_type": "indirect", "valence_top_at": "zone-boundary point k = (0, 0, 0.5)", "conduction_bottom_at": "near k = (0.35, 0, 0.38)", "least_direct_gap_eV": 1.28, "least_direct_gap_at": "near k = (0.32, 0, 0.31)", "band_gap_with_spin_orbit_eV": 0.89}, "structure": {"cell": {"a": 5.785, "b": 3.664, "c": 12.435, "beta": 98.87}, "sites": [["Ge", "2e", 0.1215, 0.25, 0.1519], ["Ge", "2e", 0.255, 0.25, 0.4931], ["Ge", "2e", 0.3393, 0.25, 0.8312], ["Se", "2e", 0.5227, 0.25, 0.2841], ["S", "2e", 0.7333, 0.25, 0.9491], ["S", "2e", 0.9478, 0.25, 0.6117]], "relaxed_in": "r²SCAN+rVV10", "starting_structure": "a calculated one from the Alexandria database"}, "ground_state": {"method": "r²SCAN+rVV10", "program": "dft", "energy_above_hull_meV_per_atom": 64, "band_gap_eV": 0.6, "magnetic_order": "none"}, "notes_on_the_results": {"notes": ["The gap with spin–orbit coupling is HSE06's, less the 0.01 eV that the coupling takes from the gap in r²SCAN on this structure."], "on_the_method": {"known_error": "In our tests on 27 semiconductors to which it gave under 1 eV, HSE06 missed the measured gap by 0.2 eV on average."}}, "run_times": {"this_property": ["HSE06 single point with band energies (12 atoms, 70 k-points, bands at 6 k-points): 30 s on 16 vCPUs (AMD EPYC).", "r²SCAN single point, 2 runs (12 atoms): 9 s (40 k-points) and 20 s (144 k-points) on 4 vCPUs (AMD EPYC).", "r²SCAN single point with band energies (12 atoms, 100 k-points, bands at 148 k-points): 15 s on 16 vCPUs (AMD EPYC).", "r²SCAN single point with band energies, 2 runs (12 atoms, 100 k-points): 17 s (bands at 22 k-points) and 17 s (bands at 30 k-points) on 4 vCPUs (AMD EPYC).", "r²SCAN+SOC single point with band energies (12 atoms, 60 k-points, with a search for the band edges over many further k-points): 16 s on 16 vCPUs (AMD EPYC).", "Together these used 20 vCPU-minutes.", "Of these, the runs added for a study of the band edges with spin–orbit coupling (methods run: r²SCAN, r²SCAN+SOC) used 12 vCPU-minutes.", "A calculation may also rest on runs that weren't added for it."]}}